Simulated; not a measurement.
{"formula": "Ca2PtSi3", "space_group": "P6/mmm", "property": "optical response and colour of a metal", "method": {"name": "r²SCAN", "program": "our DFT code", "known_error": "In our tests on 21 metals, its reflectance near 633 nm missed the measured one by 4 percentage points in the median, but by 19 to 28 in copper, TiN and AuAl₂, and in an earlier test by 38 in VN."}, "notes": ["The spectrum is that of independent particles, without local fields or spin–orbit coupling. The free electrons' damping isn't calculated, but taken as 0.1 eV. The transitions between bands are smeared by 0.1 eV, and their lifetimes, which would smooth peaks and dips, are left out.", "A reflectance is a flat surface's at normal incidence, and the colour is that of its mirror reflection in daylight. They and ε are means over polarisations. The film is free-standing and has that mean ε, and the sunlight is AM1.5G. The sphere is far smaller than the wavelength, and a value for a range is a mean over photon energy.", "The lowest plasmon is taken as the first energy at which ε₁ rises through zero with an ε₂ under 2, or under 5 if that zero is sharp. The strongest peak of energy loss can lie far higher."], "structure": {"cell": {"a": 8.18, "c": 4.263}, "sites": [["Ca", "1a", 0, 0, 0], ["Ca", "3f", 0.5, 0, 0], ["Pt", "2d", "1/3", "2/3", 0.5], ["Si", "6m", 0.1662, 0.3324, 0.5]], "relaxed_in": "r²SCAN", "starting_structure": "a guess, made by putting other elements into another crystal's structure, and relaxing or resizing it with learned potentials"}, "values": {"unscreened_plasma_energy_of_free_electrons_eV": 3.3, "least_unscreened_plasma_energy_over_polarisations_eV": 3.03, "polarisation_of_plasmon_and_onset": "along c", "lowest_plasmon_eV": 1.29, "interband_onset_eV": null, "width_of_clear_window_above_plasmon_eV": 0.0, "reflectance_percent": {"450 nm": 42, "550 nm": 39, "633 nm": 35, "650 nm": 35}, "permittivity_at_633_nm": {"ε1": 7.7, "ε2": 9.5}, "interband_ε2": {"0.5 eV": 28, "0.75 eV": 32, "1 eV": 13, "1.25 eV": 11, "1.5 eV": 8.0, "2 eV": 9.3, "3 eV": 13, "5 eV": 5.5}, "colour_CIELAB": {"L*": 69, "a*": -5, "b*": -4, "C*": 6}, "sunlight_absorbed_by_an_opaque_piece_percent": 55, "daylight_through_a_10_nm_film_percent": 35, "width_of_hyperbolic_range_eV": 0.0, "absorption_of_a_small_sphere_in_water_um2_per_um3": {"400 to 700 nm": 11, "700 to 1350 nm": 11}, "mean_interband_ε2_from_800_to_2500_nm": 18}, "ground_state": {"method": "r²SCAN", "program": "our DFT code", "energy_above_hull_meV_per_atom": 0, "magnetic_order": "none"}, "notes_on_the_results": {"notes": ["The free electrons' plasma energy is 3.30 eV (3.0 across c and 3.8 along c). The plasmon is given for light polarised along c, where the crystal conducts best. With the transitions between bands, the lowest plasmon lies at 1.29 eV, where that polarisation's ε₁ rises through zero and ε₂, with the free electrons' part, is 1.7. By axis, the lowest plasmons are: none under 8 eV (a zero at 0.48 eV is too damped) across c and 1.29 eV along c.", "Up to 8 eV, the mean ε₂ of the transitions between bands has local peaks of 34 at 0.6 eV and 17 at 2.5 eV. For light polarised along c, the ε₂ of the transitions between bands is already over 1 at 0.3 eV, the lowest energy that is looked at, so no onset is given. But it falls under 1 higher up. Counting only energies below 5 eV, it stays there longest from 0.64 eV, and that stretch ends at 1.15 eV. It is over 1 at the plasmon, so no clear window, in which it would stay under 1, opens there.", "At 633 nm, by axis, ε is 7.8 + 13i across c and 7.4 + 1.6i along c. Depending on the polarisation, it reflects 41% across c and 22% along c, a contrast of 19 points.", "Between 0.5 and 5 eV, a small sphere of it in water absorbs with its most prominent peak at 1.10 eV, where its cross-section for each volume is 24 μm² per μm³ and ε is −3.4 + 2.0i. By 5 eV that cross-section has risen further, to 88. The sphere's plasmon needs ε₁ near −3.5 and a small ε₂.", "From 3.57 eV to 7.28 eV, ε₁ is negative for one polarisation and positive for another, and that is the widest of several such stretches. But to count as hyperbolic it has to be larger in size than ε₂ in both, and no such range is 0.05 eV wide. Within that stretch it comes nearest at 4.24 eV, where ε is −4.9 + 10i across c and 2.7 + 6.5i along c.", "The remaining notes are on the crystal's structure and ground state.", "An estimate puts this formula's other structure higher. It rests on a stored DFT result in VASP's r²SCAN, shifted by a fit to the scale of our DFT code's r²SCAN. Only the shift depends on a structure that a learned potential relaxed."]}, "run_times": {"this_property": ["Our DFT code, r²SCAN single point with independent-particle optics (12 atoms, 270 k-points, 152 bands, k·p interpolation between the k-points): 1.8 min on 4 vCPUs (AMD EPYC)."]}}